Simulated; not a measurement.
{"step": "Ru(cymene)(chd)* → Ru(cymene)* + chd*", "covered_by": "O*, 12 in the cell, or 7.5 a nm²", "abbreviations": {"cymene": "p-cymene, C10H14", "chd": "1,3-cyclohexadiene, C6H8"}, "face": "Ru(0001)", "about": "Part of a network of reactions for the thermal atomic layer deposition of Ru on itself. The slab was cut from the crystal at rev-vdW-DF2's lattice (a = 2.711, c = 4.276 Å), and is 6.4 Å thick, with its lowest 50% of atoms held. In rev-vdW-DF2's tests of this slab with Cl, CO and an adatom, a finer k-mesh than the energies' moved an energy of adsorption by up to 0.01 eV (0.5%), a wider cell (where the site was the same) by 0.01 eV (0.6%), and more held layers by 0.07 eV (3.3%), where the percentages are of those energies' mean size.", "method": "Plane-wave PAW DFT in our DFT code. rev-vdW-DF2 made the structures and vibrations, from starts that learned potentials proposed, and r²SCAN+rVV10, optB88-vdW and RPBE are single points on those structures. optB88-vdW is close kin to rev-vdW-DF2, so their agreement shows little. RPBE has no dispersion, so it binds large fragments too weakly, to the slab and to each other. A star marks what is adsorbed. Energies are electronic, with no zero-point energy unless they say so. PET-MAD ran with D3 dispersion. The slab is Ru100, with its lowest 50 atoms held, in a cell of 1.59 nm² by 30 Å, with a dipole correction. Its k-mesh is 2×2 shifted for structures and 3×3 shifted for energies, which are extrapolated from a Gaussian smearing of 0.2 eV. Each energy had a search for lower electronic states. rev-vdW-DF2's also tested for a magnet, and the other methods have spin only where it found one. In a bond or a structure the slab's atoms are marked (s) and the layer's (l), and z is from the slab's highest atom under the layer alone. Atoms count as bonded within 1.22 times the sum of their covalent radii plus 0.1 Å, and hollows of different stacking aren't told apart. Wavenumbers are with the slab held still, so by the reduced mass the stretch of a bond to one of its atoms is too low, by up to about half where that atom is much the lighter. The layer is held still too, so the stretch of a heavy atom's bond to one of its light atoms can be several times too low. The layer's copies are spectators, and whatever the equation names is added to them. Every structure has that same count, which stay whole on the slab but are arranged anew, and its energy is taken against the layer alone, as its own search arranged it, which needn't be the lowest way. What is added can squeeze the spectators into the rest of a small cell, which can cost more than on a wide face at this coverage. Only a metal atom that is added, bare or in a complex, may bond to spectators, and not if one of its ligands is their like. Any other bond to one counts as another species, and so as another step. Whether such a layer would form, or last at a process's temperature, isn't tested here. Each reactant and product is at its lowest found, in a cell of its own with the whole layer. But Ru(cymene)(chd)* was sought by landing the free molecule, so a lower form may lie behind a barrier. A path may pass through such a form, and the values still count from the given one.", "the_layer_alone_in_rev-vdW-DF2": {"copies_by_their_bonds": {"O to 3 Ru": 12}}, "search": "The learned potential PET-MAD began 64 scans, tried tops in 64 further arrangements of the spectators, and refined the lowest. DFT tried 2 of its lowest paths, and a lower one may exist. Moves between sites, of the spectators too, are taken to be faster than the step.", "known_errors": ["Against 15 barriers of small molecules on Ru, Rh, Ir and NiAl, derived from measurements (three are those of functionals that match molecular beams, one of them RPBE), the mean absolute error was 0.41 eV (46% of the mean size) in rev-vdW-DF2, 0.50 (55%) in r²SCAN+rVV10, 0.35 (39%) in optB88-vdW and 0.16 (18%) in RPBE. On average rev-vdW-DF2 put the 7 from the gas 0.56 eV (77%) too low, the 5 splittings on the surface 0.29 eV (31%) too low and the 3 recombinations 0.28 eV (22%) too high. In rev-vdW-DF2, 29 differences between them of over 0.2 eV (0.87 on average) were 58% off, and 86% had the right sign. So rev-vdW-DF2 missed our pass mark (0.2 eV and 25%, with differences under 50% off and 85% right in sign). RPBE met it. Trends between faces are barely tested. No measured case had a halogen, a precursor or a large ligand, or was on Mo or a silicide.", "In all 26 whole reactions that were checked against tabulated enthalpies (of metal halides, carbonyls and RuO₄), all four methods put the way from the gaseous precursor to the film too far uphill, by a mean 1.6 to 1.9 eV a molecule (47% to 57% of the mean size). Their spread doesn't show this error, and how it's shared among the steps is unknown.", "That check is of clean faces. Among spectators only two values were checked, water's binding among O on Ru and CO's barrier to burning among O on Rh (with 0.44 of a layer, against the measured 0.5), and the mean absolute error was 0.18 eV (20% of the mean size) in rev-vdW-DF2, 0.33 (37%) in r²SCAN+rVV10, 0.18 (21%) in optB88-vdW and 0.27 (30%) in RPBE. These are too few for a pass.", "A lower arrangement may exist. A fragment that is no step's reactant has seldom had such a start.", "Of 161 random states and tops on covered faces, a search twice as long from another seed found one lower by over 0.1 eV for 29 (18%), by 1.12 eV at most, and only a higher one for 25. It found one for 1 of the 2 that had none.", "In 14 random cases with no spin in the narrower cells, VASP's r²SCAN+rVV10 gave the saddles' heights over their two ends within 0.008 eV of this program's on average (1.0% of their mean size), and 0.04 eV at worst."], "outcome": "On the lowest proposed path DFT couldn't converge this step's saddle, so the barrier is only an estimate, which may be too high or too low. The top is no stationary point: DFT relaxed it with its reacting coordinates held where PET-MAD's path was highest, and with springs on any other bond within the adsorbate that was about to part. Its distances from the slab were held too, as a first relaxation slid away from that point or was otherwise unsound. ", "in_rev-vdW-DF2": {"apart": {"Ru(cymene)(chd)*": "it lies clear of the slab"}, "at_the_top": {"bonds_to_the_slab_Å": "none, and the nearest contact is 2.46 Å", "own_bonds_Å": {"Ru1–C6": 2.35, "C2–C6": 1.5, "Ru1–C7": 2.19, "C6–C7": 1.42, "Ru1–C9": 2.26, "C7–C9": 1.44, "Ru1–C11": 2.34, "C9–C11": 1.41, "C11–C12": 1.52, "C12–C14": 1.54, "C12–C18": 1.54, "Ru1–C22": 2.27, "C11–C22": 1.43, "Ru1–C24": 2.32, "C6–C24": 1.41, "C22–C24": 1.42, "Ru1–C26": 2.23, "Ru1–C28": 2.1, "C26–C28": 1.41, "Ru1–C30": 2.12, "C28–C30": 1.43, "C30–C32": 1.51, "C32–C35": 1.53, "Ru1–C38": 2.38, "C26–C38": 1.37, "C35–C38": 1.51}, "bader_charge_e": 0.67, "bader_charges_e": {"Ru1": 0.7, "C2": 0.04, "C6": -0.04, "C7": -0.1, "C9": -0.08, "C11": -0.04, "C12": 0.09, "C14": 0.02, "C18": 0.02, "C22": -0.11, "C24": -0.07, "C26": -0.06, "C28": -0.12, "C30": -0.1, "C32": 0.06, "C35": 0.07, "C38": -0.09}, "work_function_eV": {"the_layer_alone": 6.06, "with_it": 4.14}, "moment_of_the_cell_μB": 0.55, "wavenumbers_cm-1": "79i 38i 25 47 51 55 56 86 100 115 118 151 161 180 191 198 210 228 241 255 290 298 330 358 387 398 405 421 437 512 522 534 547 586 610 657 681 758 792 802 821 830 843 853 870 874 892 906 911 921 930 939 971 983 1008 1008 1015 1021 1028 1059 1075 1081 1114 1137 1145 1147 1160 1177 1199 1219 1258 1278 1282 1304 1308 1322 1348 1350 1371 1374 1380 1397 1417 1428 1433 1435 1438 1440 1449 1451 1466 1474 1490 1525 1556 2898 2905 2916 2926 2939 2943 2958 2961 2976 2985 2997 3001 3010 3015 3023 3024 3048 3054 3075 3088 3100 3111", "to_the_nearest_spectators_Å": ["H23–O(l) 2.31", "H29–O(l) 2.50", "H3–O(l) 2.87"]}}, "notes": ["Ru(cymene)(chd)* is bound differently on the clean face (C to 1 Ru (×3); H to 1 Ru), so the two faces' values are of unlike states.", "The clean face's top is no saddle."], "doubts": ["Some of these results are doubtful; see the notes after them."], "notes_on_the_results": {"doubts": ["Ru(cymene)(chd)* has no bond to the surface, but a Bader charge of +0.57 e in rev-vdW-DF2. The energy of such a transfer of charge depends on the cell's area, and these functionals tend to overstate it."]}, "run_times": ["a search for a fragment's layers with the learned potential PET-MAD (137 atoms): 3,325 s on 16 vCPUs (AMD EPYC).", "anneals by molecular dynamics, and relaxations with a learned potential, and not DFT (112 atoms): 113 s on one shared H100.", "relaxations with a learned potential, and not DFT (112 atoms): 1 s on one shared H100.", "rev-vdW-DF2 relaxation of a slab in our DFT code, 4 runs (112 atoms): 83 to 99 s each on 16 vCPUs (AMD EPYC).", "rev-vdW-DF2 single point on a slab in our DFT code, with a search for lower electronic states, 3 runs (112 atoms): 63 to 832 s each on 16 vCPUs (AMD EPYC).", "a search for a fragment's poses with the learned potential PET-MAD (139 atoms): 688 s on 16 vCPUs (AMD EPYC).", "a search for a step's saddles with the learned potential PET-MAD, 2 runs (139 to 151 atoms): 8,136 to 9,284 s each on 16 vCPUs (AMD EPYC).", "a search for a fragment's poses among spectators with the learned potential PET-MAD (151 atoms): 557 s on 16 vCPUs (AMD EPYC).", "rev-vdW-DF2 search for a saddle and its ends in our DFT code, with the learned potential PET-MAD choosing the steps (151 atoms): 33,352 s on 16 vCPUs (AMD EPYC).", "r²SCAN+rVV10 single point on a slab in our DFT code, with a search for lower electronic states (112 atoms): 356 s on 16 vCPUs (AMD EPYC).", "optB88-vdW single point on a slab in our DFT code, with a search for lower electronic states (112 atoms): 100 s on 16 vCPUs (AMD EPYC).", "RPBE single point on a slab in our DFT code, with a search for lower electronic states (112 atoms): 85 s on 16 vCPUs (AMD EPYC).", "rev-vdW-DF2 relaxation of a held top in our DFT code, with the learned potential PET-MAD choosing the steps (151 atoms): 1,349 s on 16 vCPUs (AMD EPYC).", "rev-vdW-DF2 single point on a slab in our DFT code, with a search for lower electronic states (151 atoms): 502 s on 32 vCPUs (AMD EPYC).", "r²SCAN+rVV10 single point on a slab in our DFT code, with a search for lower electronic states (151 atoms): 1,639 s on 32 vCPUs (Intel Xeon).", "optB88-vdW single point on a slab in our DFT code, with a search for lower electronic states (151 atoms): 547 s on 32 vCPUs (AMD EPYC).", "RPBE single point on a slab in our DFT code, with a search for lower electronic states (151 atoms): 443 s on 32 vCPUs (AMD EPYC).", "rev-vdW-DF2 force constants of an adsorbate by finite differences in our DFT code, 7 runs (151 atoms): 3,365 to 8,625 s each on 16 vCPUs (AMD EPYC, Intel Xeon)."]}